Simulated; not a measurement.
{"material": "amorphous SiO₂/largely crystalline HfO₂ with an oxide layer of 50% Mo and 50% Tm", "family": "dipole layers between amorphous silica and largely crystalline hafnia", "design": {"dopant": "Mo", "codopant": "Tm", "share": 50}, "added_cations_1e14_per_cm2": {"Mo": 3.63, "Tm": 3.63}, "method": "Learned potentials made this structure. NEP89 quenched the two films, and PET-MAD relaxed them, and then, with every mass set to 25 u, melted the middle of the stack at 5000 K, held it at 3200 K for 4.5 ps, cooled it to 1400 K in 9 ps and then to 100 K, and relaxed it. r²SCAN in our DFT code at 500 eV (PAW, Γ point, dipole correction) then relaxed it for up to 12 steps, towards 0.12 eV/Å. Atoms tagged 0 stayed where the potentials put them, and those tagged 2 moved as one body. The undoped stacks' and crystalline oxides' values were calculated beforehand in our DFT code, with the same PAW files. A threshold shift is the vacuum step of a blank, which is the same stack with a layer of HfO₂, less this stack's. The learned potential is poor for open 4f shells, so it melted Lu in place of Tm, and only the DFT relaxation tells the two apart. There Tm is trivalent, with its 4f electrons held in the core, so their levels are left out of the gap.", "check_against_measurements": "This method missed its check: for six elements, differences between mean shifts were 0.32 V off, where 0.25 was allowed and predicting no change gives 0.44. That supports a large change's direction, and not its size. The other quantities are unchecked. No measured shift was compared for Mo. No measured shift was compared for Tm.", "limits": "There is no silicon channel, gate metal or fixed charge, and the layer was put at the interface by hand. The potentials have no explicit long-range electrostatics. PET-MAD's energies favour large dipoles more than r²SCAN's do, so it probably exaggerates differences between layers. The slab's free faces can set its gap. The melt's height is fixed by an assumed volume for each oxide, which the added thickness mostly repeats.", "note": "This is one small glass. Its step scatters from glass to glass by 0.6 to 1.2 V, depending on the layer, so only the mean of many is a prediction. A state's shares are as our DFT code divides it among the atoms, and another division would give other shares.", "caution": "Some of these results are doubtful; see the notes after them.", "zero_of_the_shifts": "The blank only adds HfO₂ to HfO₂, which should shift nothing, yet its vacuum step lies 0.26 ± 0.05 V from that of the stack with no layer, for an unknown cause. So the zero of these shifts is unsure by about that much, and those from the blank were mostly more negative than the measured ones. This layer's mean shift is negative from the blank and positive from the stack with no layer, so the calculation doesn't show which way it moves a threshold.", "threshold_shift_of_all_cells_V": {"mean": -0.023, "standard_error": 0.073, "cells": 126, "mean_from_the_stack_with_no_layer": 0.239}, "r2SCAN": {"vacuum_step_hafnia_less_silica_eV": -2.555, "slab_gap_eV": 2.011, "highest_filled_state_shares": {"Si": 0.05, "O": 0.93, "Hf": 0.0, "Mo": 0.0, "Tm": 0.02}, "lowest_empty_state_shares": {"Si": 0.0, "O": 0.38, "Hf": 0.04, "Mo": 0.56, "Tm": 0.01}, "threshold_shift_V": 1.151, "largest_force_left_eV_per_angstrom": 0.067, "dopants": {"Mo": {"effective_coordination_number": 4.14, "oxygen_bond_angstrom": 1.798, "share_of_its_oxygens_on_Si": 0.11, "share_of_its_oxygens_on_Hf": 0.56}, "Tm": {"effective_coordination_number": 4.71, "oxygen_bond_angstrom": 2.178, "share_of_its_oxygens_on_Si": 0.59, "share_of_its_oxygens_on_Hf": 0.24}}, "Si_O_Si_bridges": 43, "oxygens_on_one_Si": 10, "O_O_bonds": 0}, "structure_from_the_learned_potentials": {"cell_angstrom": [10.5, 10.5, 30.0], "elements": "Si O Si O O Si Si O Si O O O O Si O Si O O O O Si O Si O O Si Si Si O O O O Si O O Si O O O Si O O O Si O Si O O O O O O O Si Si O O O O O O O Si Si Si O Si O O Si O O O Hf O O O Hf Hf O Hf O O O O O O O O O O Hf O O O Hf O O O Hf O O O O O Hf O O O Hf O Hf O Hf Hf O Hf O O O O O Hf Hf O Hf Hf O O O Hf O Hf Hf O O Hf O O O Hf O Hf Hf O O O O O Mo Mo Mo O O O O Tm O Tm O Tm O O O O Tm Mo O O O", "tags": "00001100011011111111101000011110101011010100110101001100111000000000110012211121221212212221111111212211222122122122121112221111221221122122211111111111111111111111111111", "positions_angstrom": [[4.75, 7.036, 8.642], [2.42, 5.132, 5.896], [0.911, 1.338, 6.161], [9.968, 1.146, 5.392], [8.525, 0.366, 12.002], [7.276, 5.563, 9.302], [4.015, 5.354, 6.274], [6.361, 6.863, 8.852], [9.177, 10.267, 5.825], [10.128, 7.824, 9.744], [6.341, 9.754, 12.148], [8.077, 5.046, 7.995], [3.054, 9.808, 14.852], [3.645, 1.54, 10.462], [6.593, 4.222, 9.926], [8.824, 7.712, 10.677], [3.211, 4.707, 10.149], [7.863, 8.955, 10.168], [4.323, 0.996, 9.096], [1.898, 8.919, 9.633], [1.812, 4.781, 9.357], [4.184, 5.686, 7.883], [2.041, 9.5, 11.162], [8.884, 2.545, 8.107], [4.571, 6.675, 5.486], [6.017, 2.934, 6.249], [1.333, 4.062, 6.49], [7.349, 10.248, 10.975], [2.545, 8.558, 12.313], [4.6, 5.209, 14.74], [3.345, 0.108, 11.253], [9.097, 10.41, 7.465], [1.201, 3.094, 11.466], [2.568, 8.235, 5.505], [2.154, 2.16, 10.476], [8.727, 3.839, 7.134], [0.676, 10.223, 11.684], [6.831, 0.879, 9.914], [7.56, 3.459, 6.044], [5.476, 6.558, 14.749], [10.188, 4.301, 6.496], [4.725, 2.558, 11.086], [1.618, 2.688, 5.655], [0.97, 7.788, 8.858], [1.559, 6.307, 8.909], [9.997, 0.765, 11.404], [4.386, 8.223, 7.582], [1.88, 3.495, 12.828], [6.209, 0.022, 7.501], [9.712, 0.682, 9.834], [0.701, 8.116, 7.323], [10.209, 9.089, 5.305], [0.698, 4.263, 10.426], [3.833, 5.813, 11.18], [6.171, 10.5, 5.871], [0.667, 1.459, 7.761], [8.226, 6.229, 10.415], [5.187, 5.126, 11.783], [4.165, 7.1, 10.166], [5.818, 1.536, 5.41], [7.659, 10.104, 5.295], [1.819, 3.884, 8.011], [4.148, 8.184, 5.959], [5.887, 1.155, 8.611], [1.2, 8.951, 6.019], [4.926, 4.071, 5.856], [9.696, 1.158, 8.351], [5.078, 9.391, 5.37], [5.044, 7.412, 16.058], [5.869, 3.724, 11.316], [1.77, 10.483, 6.031], [5.759, 2.565, 7.82], [7.027, 6.164, 19.148], [4.33, 2.569, 24.281], [0.329, 9.573, 22.692], [6.874, 4.382, 21.015], [6.822, 3.109, 12.432], [5.603, 9.719, 20.466], [6.995, 7.819, 23.178], [7.581, 10.311, 14.908], [4.332, 6.068, 24.28], [3.186, 0.82, 24.702], [5.521, 7.693, 13.584], [5.628, 7.818, 24.65], [1.592, 7.708, 21.073], [0.331, 6.071, 22.692], [5.58, 9.572, 22.694], [2.562, 8.155, 17.266], [0.376, 4.319, 24.647], [8.105, 2.569, 22.889], [8.108, 6.069, 22.887], [2.729, 4.273, 19.18], [6.337, 7.882, 21.094], [9.606, 7.771, 20.366], [4.415, 6.848, 19.166], [5.612, 6.012, 20.638], [7.549, 8.202, 16.685], [1.527, 0.814, 21.068], [8.436, 4.319, 24.7], [0.194, 6.123, 20.621], [5.577, 2.57, 22.694], [3.188, 7.82, 24.702], [4.329, 4.341, 20.424], [3.111, 5.008, 17.23], [0.326, 2.568, 22.689], [9.581, 2.568, 24.277], [3.185, 4.32, 24.705], [6.191, 9.155, 18.607], [5.627, 4.318, 24.65], [9.584, 9.568, 24.28], [6.71, 0.829, 21.067], [9.58, 6.068, 24.277], [0.379, 0.82, 24.649], [7.94, 4.394, 18.988], [1.744, 4.319, 23.176], [2.858, 9.57, 22.89], [2.653, 0.596, 19.191], [5.58, 6.069, 22.693], [5.564, 2.64, 15.775], [8.764, 4.914, 17.183], [1.522, 4.304, 21.047], [8.438, 0.821, 24.704], [4.332, 9.57, 24.279], [6.994, 0.819, 23.179], [3.16, 3.083, 15.509], [10.444, 9.61, 20.616], [5.987, 7.302, 17.768], [9.584, 0.886, 20.323], [2.855, 2.57, 22.891], [2.858, 6.068, 22.89], [5.692, 2.564, 20.474], [5.628, 0.821, 24.651], [1.744, 0.819, 23.175], [2.55, 7.85, 19.225], [1.536, 6.01, 19.108], [8.106, 9.57, 22.896], [1.746, 7.819, 23.176], [4.382, 1.148, 20.075], [8.437, 7.816, 24.704], [0.378, 7.821, 24.648], [6.994, 4.319, 23.176], [9.629, 4.281, 20.051], [3.899, 1.176, 15.643], [0.253, 2.463, 20.606], [7.17, 6.225, 14.735], [0.334, 9.1, 15.715], [8.22, 0.475, 17.603], [3.683, 9.331, 19.952], [6.934, 2.774, 18.952], [4.55, 3.982, 16.651], [8.458, 4.963, 15.401], [1.932, 8.541, 15.622], [2.907, 6.068, 12.422], [2.867, 0.622, 17.284], [8.121, 3.329, 14.963], [10.362, 2.242, 11.863], [2.505, 4.975, 14.096], [1.656, 2.538, 19.105], [7.553, 8.505, 13.607], [4.292, 3.067, 18.192], [6.71, 1.814, 14.007], [1.911, 6.98, 14.851], [9.946, 5.358, 14.703], [5.94, 5.1, 17.07], [1.228, 9.529, 19.111], [4.291, 9.454, 12.986], [7.16, 10.016, 16.715], [8.946, 7.891, 12.271], [4.826, 0.877, 13.869], [5.515, 0.198, 16.589]]}, "structure_after_r2SCAN": {"cell_angstrom": [10.5, 10.5, 30.0], "elements": "Si O Si O O Si Si O Si O O O O Si O Si O O O O Si O Si O O Si Si Si O O O O Si O O Si O O O Si O O O Si O Si O O O O O O O Si Si O O O O O O O Si Si Si O Si O O Si O O O Hf O O O Hf Hf O Hf O O O O O O O O O O Hf O O O Hf O O O Hf O O O O O Hf O O O Hf O Hf O Hf Hf O Hf O O O O O Hf Hf O Hf Hf O O O Hf O Hf Hf O O Hf O O O Hf O Hf Hf O O O O O Mo Mo Mo O O O O Tm O Tm O Tm O O O O Tm Mo O O O", "tags": "00001100011011111111101000011110101011010100110101001100111000000000110012211121221212212221111111212211222122122122121112221111221221122122211111111111111111111111111111", "positions_angstrom": [[4.75, 7.036, 8.642], [2.42, 5.132, 5.896], [0.911, 1.338, 6.161], [9.968, 1.146, 5.392], [8.545, 0.387, 12.007], [7.273, 5.566, 9.292], [4.015, 5.354, 6.274], [6.361, 6.863, 8.852], [9.177, 10.267, 5.825], [10.115, 7.796, 9.718], [6.384, 9.789, 12.144], [8.077, 5.046, 7.995], [3.12, 9.934, 14.861], [3.649, 1.562, 10.462], [6.566, 4.23, 9.893], [8.824, 7.703, 10.662], [3.223, 4.711, 10.151], [7.88, 8.96, 10.16], [4.329, 1.002, 9.108], [1.885, 8.912, 9.667], [1.826, 4.791, 9.351], [4.184, 5.686, 7.883], [2.052, 9.51, 11.185], [8.884, 2.545, 8.107], [4.571, 6.675, 5.486], [6.017, 2.934, 6.249], [1.333, 4.062, 6.49], [7.38, 10.263, 10.957], [2.577, 8.609, 12.361], [4.689, 5.322, 14.775], [3.348, 0.135, 11.259], [9.097, 10.41, 7.465], [1.212, 3.122, 11.469], [2.568, 8.235, 5.505], [2.16, 2.186, 10.481], [8.727, 3.839, 7.134], [0.69, 10.242, 11.706], [6.843, 0.89, 9.909], [7.56, 3.459, 6.044], [5.557, 6.672, 14.766], [10.188, 4.301, 6.496], [4.733, 2.566, 11.107], [1.618, 2.688, 5.655], [0.97, 7.788, 8.858], [1.581, 6.317, 8.904], [10.021, 0.788, 11.403], [4.386, 8.223, 7.582], [1.893, 3.516, 12.837], [6.209, 0.022, 7.501], [9.724, 0.687, 9.84], [0.701, 8.116, 7.323], [10.209, 9.089, 5.305], [0.713, 4.291, 10.432], [3.844, 5.821, 11.178], [6.171, 10.5, 5.871], [0.667, 1.459, 7.761], [8.21, 6.224, 10.427], [5.197, 5.137, 11.787], [4.17, 7.106, 10.168], [5.818, 1.536, 5.41], [7.659, 10.104, 5.295], [1.819, 3.884, 8.011], [4.148, 8.184, 5.959], [5.887, 1.155, 8.611], [1.2, 8.951, 6.019], [4.926, 4.071, 5.856], [9.696, 1.158, 8.351], [5.078, 9.391, 5.37], [5.144, 7.545, 16.073], [5.873, 3.744, 11.291], [1.77, 10.483, 6.031], [5.759, 2.565, 7.82], [7.204, 6.375, 19.119], [4.503, 2.818, 24.266], [0.503, 9.822, 22.677], [7.066, 4.619, 21.003], [6.875, 3.153, 12.378], [5.806, 9.958, 20.429], [7.169, 8.068, 23.163], [7.753, 10.436, 14.876], [4.506, 6.317, 24.264], [3.36, 1.069, 24.687], [5.585, 7.779, 13.589], [5.802, 8.067, 24.635], [1.776, 7.963, 21.061], [0.505, 6.32, 22.677], [5.754, 9.821, 22.679], [2.606, 8.313, 17.239], [0.55, 4.568, 24.632], [8.279, 2.818, 22.874], [8.282, 6.318, 22.872], [2.928, 4.495, 19.159], [6.535, 8.121, 21.083], [9.805, 8.003, 20.333], [4.591, 7.066, 19.155], [5.803, 6.249, 20.614], [7.697, 8.351, 16.623], [1.714, 1.062, 21.072], [8.61, 4.568, 24.685], [0.391, 6.357, 20.601], [5.751, 2.819, 22.678], [3.361, 8.069, 24.686], [4.515, 4.585, 20.439], [3.231, 5.128, 17.21], [0.5, 2.817, 22.674], [9.755, 2.817, 24.262], [3.359, 4.569, 24.69], [6.387, 9.356, 18.577], [5.801, 4.567, 24.634], [9.758, 9.817, 24.265], [6.903, 1.074, 21.052], [9.754, 6.317, 24.262], [0.553, 1.069, 24.634], [8.131, 4.616, 18.958], [1.918, 4.568, 23.161], [3.031, 9.819, 22.875], [2.853, 0.834, 19.207], [5.754, 6.318, 22.678], [5.681, 2.801, 15.762], [8.915, 5.055, 17.128], [1.701, 4.542, 21.049], [8.612, 1.07, 24.689], [4.505, 9.819, 24.264], [7.168, 1.068, 23.164], [3.281, 3.186, 15.526], [10.644, 9.839, 20.595], [6.162, 7.493, 17.737], [9.789, 1.118, 20.304], [3.028, 2.819, 22.876], [3.032, 6.317, 22.875], [5.872, 2.808, 20.437], [5.801, 1.07, 24.636], [1.918, 1.068, 23.16], [2.735, 8.086, 19.195], [1.739, 6.243, 19.116], [8.28, 9.819, 22.881], [1.92, 8.068, 23.161], [4.585, 1.357, 20.098], [8.611, 8.066, 24.689], [0.552, 8.07, 24.633], [7.167, 4.568, 23.161], [9.823, 4.524, 20.026], [4.041, 1.306, 15.631], [0.436, 2.705, 20.587], [7.259, 6.333, 14.745], [0.386, 9.156, 15.618], [8.459, 0.632, 17.535], [3.891, 9.552, 19.922], [7.145, 2.996, 18.943], [4.719, 4.136, 16.64], [8.57, 5.076, 15.347], [2.001, 8.634, 15.574], [2.93, 6.082, 12.428], [3.099, 0.774, 17.319], [8.213, 3.447, 14.911], [10.373, 2.265, 11.868], [2.556, 4.992, 14.12], [1.846, 2.766, 19.104], [7.644, 8.599, 13.608], [4.499, 3.277, 18.246], [6.862, 1.87, 13.953], [2.034, 7.056, 14.849], [10.052, 5.449, 14.621], [6.094, 5.27, 17.066], [1.431, 9.777, 19.112], [4.348, 9.54, 12.985], [7.356, 10.18, 16.688], [8.977, 7.904, 12.253], [4.96, 0.953, 13.881], [5.727, 0.394, 16.552]]}, "notes_on_the_results": {"known_limit": "Where our DFT code holds a lanthanide's 4f shell in the core, it uses pslibrary's PAW files with an added f projector. That projector was set by agreement with VASP, so a repeat in VASP isn't wholly independent. "}, "run_times": ["melt and quench of 2 cells with the learned potential PET-MAD, 64 runs (170 atoms): 2,460 to 6,256 s each on 4 vCPUs (AMD EPYC, Intel Xeon).", "r²SCAN relaxation in our DFT code, 127 runs (170 atoms): 142 to 1,276 s each on 16 vCPUs (AMD EPYC, Intel Xeon).", "HSE06 single point in our DFT code, 4 runs (170 atoms): 620 to 1,234 s each on 16 vCPUs (AMD EPYC, Intel Xeon)."]}